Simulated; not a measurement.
{"formula": "Sc2PtIn", "space_group": "P4/mmm", "property": "Bader charges", "method": {"name": "r²SCAN, with Bader's analysis of the density", "program": "our DFT code", "known_error": "In our tests on over 100 crystals, our DFT code's and VASP's mean charges of an element differed by 0.01 e in the median, and by about 0.3 e at most, in perchlorates, where our DFT code's match a calculation with all the electrons."}, "notes": ["A Bader charge is not an oxidation state: in a salt it's usually smaller, and in an alloy it also counts how the atoms share the space.", "Our own script averages the atoms' charges, and gives any maximum of the density on a bond between two like atoms of a non-metal or metalloid to those atoms.", "Electrons between the atoms, as in an electride, count as an atom's unless the density has a maximum there.", "The values leave out spin–orbit coupling."], "values": {"mean_charges_e": {"Sc": 1.54, "Pt": -1.95, "In": -1.14}, "mean_basin_volumes_Å3": {"Sc": 11.6, "Pt": 27.4, "In": 30.1}}, "structure": {"cell": {"a": 3.32, "c": 7.32}, "sites": [["Sc", "2g", 0, 0, 0.2171], ["Pt", "1c", 0.5, 0.5, 0], ["In", "1d", 0.5, 0.5, 0.5]], "relaxed_in": "r²SCAN", "starting_structure": "a calculated one from the Alexandria database"}, "ground_state": {"method": "r²SCAN", "program": "our DFT code", "energy_above_hull_meV_per_atom": 52, "magnetic_order": "none"}, "run_times": {"this_property": ["Our DFT code, r²SCAN single point with Bader charges (4 atoms, 2,700 k-points): 17 s on 4 vCPUs (AMD EPYC)."]}}